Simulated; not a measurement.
{"fragment": "Ru(CH2C(CH)CH2)(CO)3", "formula": "RuC7H5O3", "face": "CsCl-type RuSi(110)", "about": "Part of a network of reactions for the thermal atomic layer deposition of RuSi on itself. The slab was cut from the crystal at rev-vdW-DF2's lattice (a = 2.931 Å), and is 6.3 Å thick, with its lowest 50% of atoms held and Ru and Si outermost. In rev-vdW-DF2 it had the lowest surface energy of 8 endings of 5 low-index faces that aren't polar, each in its smallest cell, at chemical potentials midway between those of the film's equilibria with its two neighbouring solids. In rev-vdW-DF2's tests of this slab with Cl, CO and an adatom, a finer k-mesh than the energies' moved an energy of adsorption by up to 0.03 eV (1.5%), a wider cell (where the site was the same) by 0.02 eV (1.1%), and more held layers by 0.04 eV (2.2%), where the percentages are of those energies' mean size. The film is taken to be this form of the crystal, though it may grow in another, or be amorphous.", "method": "Plane-wave PAW DFT. rev-vdW-DF2 made the structures and vibrations, from starts that learned potentials proposed, and r²SCAN+rVV10, optB88-vdW and RPBE are single points on those structures. optB88-vdW is close kin to rev-vdW-DF2, so their agreement shows little, and RPBE has no dispersion, so it binds large fragments too weakly. A star marks what is adsorbed. Each fragment is alone in its cell on a clean face, where a film that grows is crowded and rough. Energies are electronic, with no zero-point energy unless they say so. The slab is Ru56Si56, with its lowest 56 atoms held, in a cell of 1.70 nm² by 25 Å, with a dipole correction. Its k-mesh is 2×2 shifted for structures and 3×3 for energies, which are extrapolated from a Gaussian smearing of 0.2 eV. Each energy had a search for lower electronic states. rev-vdW-DF2's also tested for a magnet, and the other methods have spin only where it found one. Free molecules and solids were relaxed in rev-vdW-DF2 too, in cells and meshes of their own, and each method has one cutoff for them and the slab. Atoms count as bonded within 1.22 times the sum of their covalent radii plus 0.1 Å, and hollows of different stacking aren't told apart. Wavenumbers are with the slab held still, so by the reduced mass the stretch of a bond to one of its atoms is too low, by up to about half where that atom is much the lighter.", "search": "The learned potential PET-MAD relaxed 112 starts, which were made by docking it at random sites. It then tried 96 changes to the lowest. Another learned potential relaxed 144 more starts. DFT relaxed 4 of the proposed structures.", "known_errors": ["Against 9 binding energies of H, O and small molecules on Ru, Rh and Ir, derived from measurements, the mean absolute error was 0.33 eV (29% of the mean size) in rev-vdW-DF2, 0.49 (43%) in r²SCAN+rVV10, 0.33 (29%) in optB88-vdW and 0.29 (25%) in RPBE. In rev-vdW-DF2, all of them were too strong. RPBE's error is mostly that of NH₃ and two alkanes, which it binds too weakly or not at all. In rev-vdW-DF2, 7 differences between them of over 0.2 eV (0.61 on average) were 25% off, and 100% had the right sign. So rev-vdW-DF2 missed our pass mark (0.2 eV and 25%, with differences under 50% off and 85% right in sign). Trends between faces are barely tested. No measured case had a halogen, a precursor or a large ligand, or was on Mo or a compound.", "In all 26 whole reactions that were checked against tabulated enthalpies (of metal halides, carbonyls and RuO₄), all four methods put the way from the gaseous precursor to the film too far uphill, by a mean 1.6 to 1.9 eV a molecule (47% to 57% of the mean size). Their spread doesn't show this error, and how it's shared among the steps is unknown.", "A random 75 early fragments were searched again, about three times as hard and from another seed. In rev-vdW-DF2 that found a state over 0.1 eV lower (3% of a mean formation energy) in 6 of them, by at most 0.8 eV. The larger ones among them had had about 50 to 65 starts on PET-MAD, where later ones have 112."], "first_starts_that_became_something_else_on_PET-MAD": {"Ru(CH2C(CH)CH2)(CO)2* + CO*": 48, "Ru(CH2C(CH2)CHCO)(CO)2*": 5, "Ru(CH2C(CH2)CHOC)(CO)* + CO*": 1, "Ru(CO)3* + CH2C(CH)CH2*": 1, "others": 1}, "formation_energy_eV": {"reaction": "Ru(solid) + 7 CH4(g) + 3 H2O(g) → Ru(CH2C(CH)CH2)(CO)3* + 14.5 H2(g)", "rev-vdW-DF2": 8.63, "r²SCAN+rVV10": 9.77, "optB88-vdW": 8.33, "RPBE": 11.27, "range": "2.94 eV, 31% of their mean size (1.44 eV without RPBE)", "signs": "agree"}, "in_rev-vdW-DF2": {"bonded": "Ru to 2 Ru and 2 Si; C to 1 Ru and 1 Si; C to 1 Ru (×3)", "bonds_to_the_slab_Å": {"Ru1–Si(s)": [2.41, 2.56], "Ru1–Ru(s)": [2.85, 2.87], "C2–Si(s)": [1.88], "C2–Ru(s)": [2.36], "C5–Ru(s)": [2.2], "C11–Ru(s)": [2.12], "C15–Ru(s)": [2.17]}, "own_bonds_Å": {"C2–C4": 1.46, "C4–C5": 1.48, "Ru1–C8": 2.34, "C4–C8": 1.42, "Ru1–C11": 2.07, "C11–O12": 1.18, "Ru1–C13": 1.89, "C13–O14": 1.15, "Ru1–C15": 2.04, "C15–O16": 1.18}, "bader_charge_e": -1.44, "bader_charges_e": {"Ru1": 0.36, "C2": -0.85, "C4": -0.02, "C5": -0.17, "C8": -0.12, "C11": 0.78, "O12": -1.1, "C13": 0.94, "O14": -1.11, "C15": 0.78, "O16": -1.1}, "work_function_eV": {"clean": 5.13, "with_it": 5.25}, "d_band_centre_of_the_bonded_atoms_when_clean_eV": -1.32, "largest_move_of_a_slab_atom_Å": 0.38, "wavenumbers_cm-1": "52 54 75 93 105 110 156 165 192 200 211 259 300 321 336 339 365 394 430 436 462 485 499 512 520 559 637 663 695 786 867 924 982 984 1057 1116 1260 1296 1411 1454 1805 1832 1990 2947 3016 3024 3050 3109", "poses_and_their_eV_above_it_on_the_structures_mesh": [["Ru to 2 Ru and 2 Si; C to 1 Ru and 1 Si; C to 1 Ru (×3)", 0.0], ["Ru to 2 Ru and 1 Si; C to 1 Si; C to 1 Ru (×5)", 0.17], ["Ru to 2 Ru and 1 Si; C to 1 Ru and 1 Si; C to 1 Ru (×4)", 0.37], ["Ru to 1 Ru and 2 Si; C to 1 Si (×2); C to 1 Ru (×2)", 0.37]], "structure_Å": "Ru1 0.00 0.00 1.86; C2 -2.58 -2.67 1.75; H3 -2.33 -3.52 2.38; C4 -2.45 -1.36 2.38; C5 -3.50 -0.38 2.05; H6 -4.48 -0.78 2.34; H7 -3.35 0.60 2.53; C8 -1.46 -1.06 3.35; H9 -1.68 -0.26 4.06; H10 -0.88 -1.89 3.76; C11 1.04 -1.77 2.06; O12 1.43 -2.49 2.91; C13 1.12 0.68 3.22; O14 1.82 1.11 4.03; C15 -1.15 1.66 2.10; O16 -1.57 2.39 2.93; Si(s) 1.21 0.89 -0.03; Si(s) -1.34 -0.92 -0.13; Ru(s) 1.13 -1.80 -0.05; Ru(s) -1.29 1.70 -0.06; Si(s) -3.81 -2.70 0.33; Ru(s) -1.38 -3.45 -0.13; Ru(s) -3.73 -0.05 -0.11"}, "run_times": ["a search for a fragment's poses with the learned potential PET-MAD (128 atoms): 1,844 s on 16 vCPUs (AMD EPYC).", "relaxations with a learned potential, and not DFT (128 atoms): 63 s on one shared H100.", "rev-vdW-DF2 relaxation of a slab, 5 runs (112 to 128 atoms): 51 to 508 s each on 16 vCPUs (AMD EPYC, Intel Xeon).", "rev-vdW-DF2 single point on a slab, with a search for lower electronic states, 3 runs (112 to 128 atoms): 32 to 483 s each on 16 vCPUs (AMD EPYC).", "r²SCAN+rVV10 single point on a slab, with a search for lower electronic states, 2 runs (112 to 128 atoms): 232 to 1,121 s each on 16 vCPUs (AMD EPYC, Intel Xeon).", "optB88-vdW single point on a slab, with a search for lower electronic states, 2 runs (112 to 128 atoms): 64 to 79 s each on 16 vCPUs (AMD EPYC).", "RPBE single point on a slab, with a search for lower electronic states, 2 runs (112 to 128 atoms): 51 to 77 s each on 16 vCPUs (AMD EPYC).", "rev-vdW-DF2 force constants of an adsorbate by finite differences in the DFT code, 3 runs (128 atoms): 872 to 1,298 s each on 16 vCPUs (AMD EPYC, Intel Xeon)."]}